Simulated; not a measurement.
{"material": "amorphous SiO₂/largely crystalline HfO₂ with an oxide layer of 75% Nb and 25% Ge", "family": "dipole layers between amorphous silica and largely crystalline hafnia", "design": {"dopant": "Ge", "codopant": "Nb", "share": 75}, "added_cations_1e14_per_cm2": {"Ge": 1.81, "Nb": 5.44}, "method": "Learned potentials made this structure. NEP89 quenched the two films, and PET-MAD relaxed them, and then, with every mass set to 25 u, melted the middle of the stack at 5000 K, held it at 3200 K for 4.5 ps, cooled it to 1400 K in 9 ps and then to 100 K, and relaxed it. r²SCAN at 500 eV (PAW, Γ point, dipole correction) then relaxed it for up to 12 steps, towards 0.12 eV/Å. Atoms tagged 0 stayed where the potentials put them, and those tagged 2 moved as one body. The undoped stacks' and crystalline oxides' values were calculated beforehand in the DFT code, with the same PAW files. A threshold shift is the vacuum step of a blank, which is the same stack with a layer of HfO₂, less this stack's.", "check_against_measurements": "This method missed its check: for six elements, differences between mean shifts were 0.32 V off, where 0.25 was allowed and predicting no change gives 0.44. That supports a large change's direction, and not its size. The other quantities are unchecked. No measured shift was compared for Ge. No measured shift was compared for Nb.", "limits": "There is no silicon channel, gate metal or fixed charge, and the layer was put at the interface by hand. The potentials have no explicit long-range electrostatics. PET-MAD's energies favour large dipoles more than r²SCAN's do, so it probably exaggerates differences between layers. The slab's free faces can set its gap. The melt's height is fixed by an assumed volume for each oxide, which the added thickness mostly repeats.", "note": "This is one small glass. Its step scatters from glass to glass by 0.6 to 1.2 V, depending on the layer, so only the mean of many is a prediction. A state's shares are as the DFT code divides it among the atoms, and another division would give other shares.", "zero_of_the_shifts": "The blank only adds HfO₂ to HfO₂, which should shift nothing, yet its vacuum step lies 0.26 ± 0.05 V from that of the stack with no layer, for an unknown cause. So the zero of these shifts is unsure by about that much, and those from the blank were mostly more negative than the measured ones. This layer's mean shift is negative from the blank and positive from the stack with no layer, so the calculation doesn't show which way it moves a threshold.", "threshold_shift_of_all_cells_V": {"mean": -0.16, "standard_error": 0.061, "cells": 126, "mean_from_the_stack_with_no_layer": 0.1}, "r2SCAN": {"vacuum_step_hafnia_less_silica_eV": -4.022, "slab_gap_eV": 0.902, "highest_filled_state_shares": {"O": 0.95, "Si": 0.05, "Hf": 0.0, "Nb": 0.0, "Ge": 0.0}, "lowest_empty_state_shares": {"O": 0.31, "Si": 0.0, "Hf": 0.07, "Nb": 0.62, "Ge": 0.0}, "threshold_shift_V": 2.397, "largest_force_left_eV_per_angstrom": 0.1, "dopants": {"Ge": {"effective_coordination_number": 4.21, "oxygen_bond_angstrom": 1.783, "share_of_its_oxygens_on_Si": 0.25, "share_of_its_oxygens_on_Hf": 0.5}, "Nb": {"effective_coordination_number": 4.22, "oxygen_bond_angstrom": 1.889, "share_of_its_oxygens_on_Si": 0.04, "share_of_its_oxygens_on_Hf": 0.62}}, "Si_O_Si_bridges": 47, "oxygens_on_one_Si": 3, "O_O_bonds": 0}, "structure_from_the_learned_potentials": {"cell_angstrom": [10.5, 10.5, 30.0], "elements": "O Si O O O O O O O O O O O Si Si Si O O Si Si O O O O Si Si O Si Si O Si O Si O O O O Si O Si Si O O O Si O O O O O Si O O O O O O O Si O Si O Si O O Si Si Si Si O O O O Hf O O O Hf O O O Hf O O Hf O O Hf Hf O O Hf O O O O Hf O O O O Hf Hf O Hf O Hf Hf O Hf O O O Hf O O Hf O O Hf O O O Hf Hf O Hf O O O O Hf Hf O O Hf O O O O O Hf O O O O Nb Ge O O O O O Nb O Nb Nb O O O O O Ge Nb O Nb O O O O O", "tags": "100110001110111100110010000011100110110001111101011010011110000111001100121121222111221122211111122121222221211212221121221121112212211221112221111111111111111111111111111", "positions_angstrom": [[7.565, 9.05, 12.199], [8.002, 7.991, 6.228], [7.133, 3.147, 7.599], [7.891, 6.586, 9.676], [0.812, 4.227, 9.855], [8.863, 3.274, 5.691], [6.727, 7.056, 5.841], [1.797, 2.548, 8.678], [9.661, 7.352, 12.127], [4.477, 5.607, 12.884], [1.437, 6.33, 11.058], [3.029, 1.208, 6.764], [6.411, 0.617, 16.068], [6.295, 10.063, 11.938], [9.615, 3.178, 12.028], [4.156, 6.889, 13.833], [7.755, 9.486, 5.566], [6.931, 1.698, 5.342], [4.731, 4.696, 11.534], [3.363, 9.406, 12.309], [6.109, 5.636, 7.974], [7.339, 0.576, 7.702], [9.525, 2.784, 10.496], [2.779, 5.827, 8.58], [5.842, 5.8, 6.387], [6.678, 1.872, 8.469], [9.803, 2.257, 8.147], [6.895, 0.259, 6.144], [4.698, 9.082, 9.68], [0.89, 6.32, 13.729], [0.277, 6.166, 12.192], [10.271, 7.116, 8.359], [10.006, 3.238, 6.828], [3.57, 0.334, 16.544], [5.415, 3.294, 11.989], [5.298, 10.439, 6.146], [5.836, 5.397, 10.608], [6.803, 2.481, 11.634], [10.113, 4.796, 7.274], [2.876, 5.554, 6.98], [8.895, 7.682, 9.017], [6.906, 2.233, 10.03], [8.022, 3.206, 12.434], [5.88, 9.976, 10.364], [9.128, 8.835, 11.703], [0.106, 2.036, 12.752], [8.03, 8.326, 7.812], [3.328, 4.524, 10.784], [1.516, 6.285, 6.395], [4.883, 9.856, 12.743], [0.704, 0.698, 11.939], [4.183, 9.732, 8.311], [6.77, 1.032, 12.333], [0.881, 2.665, 6.179], [4.234, 6.1, 6.256], [9.2, 8.84, 10.084], [3.2, 8.04, 13.234], [3.469, 8.963, 10.745], [2.068, 5.205, 9.978], [3.01, 3.944, 6.786], [10.464, 6.344, 6.935], [6.355, 4.455, 5.572], [4.367, 0.51, 7.349], [10.109, 4.701, 12.305], [10.098, 10.014, 12.219], [6.306, 6.339, 9.4], [2.219, 2.569, 7.098], [7.271, 3.165, 5.986], [0.35, 2.555, 9.498], [5.366, 7.646, 9.411], [9.401, 7.14, 5.929], [5.075, 1.674, 8.252], [7.406, 9.898, 20.534], [9.179, 10.093, 24.23], [0.163, 9.892, 20.335], [0.489, 7.248, 20.968], [5.679, 8.629, 22.837], [9.182, 5.934, 20.554], [2.179, 0.852, 22.65], [2.18, 3.378, 22.838], [7.43, 0.886, 24.606], [7.358, 8.373, 19.043], [5.716, 4.373, 19.072], [5.506, 9.754, 18.634], [7.428, 7.511, 23.126], [3.928, 6.137, 24.598], [9.944, 4.129, 15.204], [3.978, 3.304, 19.29], [2.18, 10.094, 24.231], [3.93, 8.945, 24.658], [9.177, 0.847, 22.647], [5.694, 0.517, 20.583], [0.877, 1.172, 10.417], [9.257, 4.514, 18.995], [8.471, 9.914, 18.141], [7.436, 7.25, 20.943], [4.247, 4.202, 15.872], [3.93, 0.887, 24.602], [2.18, 8.628, 22.839], [7.082, 7.577, 17.089], [5.68, 6.104, 22.645], [2.175, 5.743, 20.615], [3.929, 2.262, 23.131], [9.179, 3.372, 22.842], [5.679, 4.846, 24.227], [7.426, 3.697, 24.657], [3.928, 7.513, 23.128], [0.344, 3.288, 19.455], [7.428, 8.945, 24.653], [3.912, 8.363, 19.181], [3.917, 1.974, 20.902], [0.43, 3.694, 24.657], [7.42, 1.977, 21.003], [5.68, 10.096, 24.23], [9.181, 8.624, 22.839], [0.426, 6.135, 24.607], [9.055, 0.617, 20.508], [0.364, 4.728, 20.925], [9.183, 6.096, 22.646], [7.467, 3.33, 19.301], [2.174, 6.101, 22.648], [3.93, 3.696, 24.656], [2.139, 4.165, 19.272], [2.238, 0.535, 20.476], [0.429, 7.507, 23.132], [2.03, 6.972, 18.933], [5.708, 5.82, 20.571], [0.881, 0.478, 16.126], [0.43, 8.944, 24.658], [7.429, 6.138, 24.598], [0.505, 1.883, 20.941], [2.179, 4.845, 24.23], [7.428, 2.26, 23.132], [9.15, 1.958, 19.038], [3.805, 7.23, 20.939], [0.43, 2.259, 23.131], [5.679, 3.379, 22.836], [0.953, 6.18, 16.495], [3.971, 4.712, 20.824], [2.19, 9.508, 19.12], [5.682, 0.853, 22.649], [9.179, 4.844, 24.23], [0.427, 0.884, 24.602], [2.146, 10.493, 12.5], [6.071, 5.14, 15.674], [7.668, 3.418, 17.233], [2.158, 1.628, 16.669], [2.654, 6.584, 16.783], [0.553, 2.868, 17.404], [3.58, 7.974, 17.175], [0.253, 8.747, 17.415], [4.47, 2.702, 17.212], [2.438, 1.669, 18.765], [6.983, 6.759, 15.498], [3.413, 6.104, 15.105], [9.313, 2.995, 16.547], [9.507, 10.04, 16.527], [8.784, 9.076, 15.306], [5.637, 7.222, 19.144], [9.22, 7.447, 19.127], [3.506, 5.126, 17.393], [5.853, 1.789, 19.017], [10.45, 5.819, 15.084], [0.572, 8.337, 19.177], [7.491, 4.736, 20.794], [5.256, 0.772, 17.303], [8.774, 6.406, 15.05], [9.016, 1.364, 15.856], [5.608, 7.473, 14.36], [2.67, 2.919, 15.398], [3.998, 9.93, 20.709]]}, "structure_after_r2SCAN": {"cell_angstrom": [10.5, 10.5, 30.0], "elements": "O Si O O O O O O O O O O O Si Si Si O O Si Si O O O O Si Si O Si Si O Si O Si O O O O Si O Si Si O O O Si O O O O O Si O O O O O O O Si O Si O Si O O Si Si Si Si O O O O Hf O O O Hf O O O Hf O O Hf O O Hf Hf O O Hf O O O O Hf O O O O Hf Hf O Hf O Hf Hf O Hf O O O Hf O O Hf O O Hf O O O Hf Hf O Hf O O O O Hf Hf O O Hf O O O O O Hf O O O O Nb Ge O O O O O Nb O Nb Nb O O O O O Ge Nb O Nb O O O O O", "tags": "100110001110111100110010000011100110110001111101011010011110000111001100121121222111221122211111122121222221211212221121221121112212211221112221111111111111111111111111111", "positions_angstrom": [[7.557, 9.051, 12.203], [8.002, 7.991, 6.228], [7.133, 3.147, 7.599], [7.886, 6.598, 9.699], [0.805, 4.222, 9.87], [8.863, 3.274, 5.691], [6.727, 7.056, 5.841], [1.797, 2.548, 8.678], [9.666, 7.374, 12.11], [4.435, 5.497, 12.944], [1.446, 6.346, 11.001], [3.029, 1.208, 6.764], [6.504, 0.645, 15.778], [6.295, 10.074, 11.927], [9.609, 3.203, 12.005], [4.136, 6.916, 13.724], [7.755, 9.486, 5.566], [6.931, 1.698, 5.342], [4.724, 4.663, 11.518], [3.354, 9.454, 12.257], [6.109, 5.636, 7.974], [7.339, 0.576, 7.702], [9.51, 2.796, 10.485], [2.779, 5.827, 8.58], [5.842, 5.8, 6.387], [6.678, 1.872, 8.469], [9.803, 2.257, 8.147], [6.895, 0.259, 6.144], [4.714, 9.088, 9.665], [0.955, 6.345, 13.632], [0.282, 6.189, 12.114], [10.271, 7.116, 8.359], [10.006, 3.238, 6.828], [3.657, 0.38, 16.224], [5.413, 3.276, 12.008], [5.298, 10.439, 6.146], [5.826, 5.413, 10.638], [6.812, 2.479, 11.63], [10.113, 4.796, 7.274], [2.876, 5.554, 6.98], [8.895, 7.682, 9.017], [6.9, 2.234, 10.036], [8.021, 3.225, 12.436], [5.889, 9.982, 10.359], [9.118, 8.855, 11.686], [0.104, 2.067, 12.739], [8.03, 8.326, 7.812], [3.318, 4.51, 10.785], [1.516, 6.285, 6.395], [4.868, 9.893, 12.727], [0.683, 0.718, 11.92], [4.183, 9.732, 8.311], [6.784, 1.036, 12.344], [0.881, 2.665, 6.179], [4.234, 6.1, 6.256], [9.191, 8.857, 10.076], [3.181, 8.051, 13.132], [3.465, 9.009, 10.71], [2.068, 5.191, 9.948], [3.01, 3.944, 6.786], [10.464, 6.344, 6.935], [6.355, 4.455, 5.572], [4.367, 0.51, 7.349], [10.093, 4.736, 12.295], [10.08, 10.036, 12.221], [6.306, 6.336, 9.4], [2.219, 2.569, 7.098], [7.271, 3.165, 5.986], [0.342, 2.561, 9.479], [5.357, 7.638, 9.436], [9.401, 7.14, 5.929], [5.075, 1.674, 8.252], [7.467, 9.998, 20.232], [9.24, 10.174, 23.943], [0.156, 9.953, 20.021], [0.546, 7.328, 20.696], [5.74, 8.71, 22.549], [9.234, 6.012, 20.268], [2.24, 0.933, 22.363], [2.24, 3.458, 22.551], [7.49, 0.967, 24.318], [7.442, 8.461, 18.747], [5.799, 4.49, 18.768], [5.565, 9.871, 18.367], [7.489, 7.592, 22.839], [3.988, 6.218, 24.31], [10.026, 4.111, 15.074], [4.043, 3.424, 18.888], [2.24, 10.175, 23.944], [3.991, 9.026, 24.37], [9.238, 0.928, 22.36], [5.753, 0.634, 20.281], [0.844, 1.172, 10.401], [9.3, 4.595, 18.706], [8.56, 9.965, 17.83], [7.523, 7.337, 20.674], [4.268, 4.28, 15.482], [3.99, 0.968, 24.314], [2.24, 8.708, 22.552], [7.111, 7.657, 16.84], [5.74, 6.184, 22.358], [2.228, 5.794, 20.344], [3.99, 2.343, 22.843], [9.24, 3.453, 22.554], [5.74, 4.927, 23.939], [7.487, 3.778, 24.369], [3.988, 7.594, 22.841], [0.364, 3.378, 19.197], [7.489, 9.026, 24.366], [4.02, 8.476, 18.919], [3.986, 2.085, 20.617], [0.491, 3.775, 24.369], [7.475, 2.068, 20.717], [5.741, 10.176, 23.943], [9.241, 8.705, 22.551], [0.487, 6.216, 24.319], [9.11, 0.698, 20.211], [0.398, 4.808, 20.676], [9.243, 6.177, 22.358], [7.495, 3.414, 19.012], [2.234, 6.182, 22.36], [3.99, 3.777, 24.369], [2.165, 4.181, 19.057], [2.36, 0.65, 20.182], [0.489, 7.588, 22.844], [2.027, 6.962, 18.644], [5.776, 5.896, 20.286], [0.95, 0.513, 15.794], [0.49, 9.024, 24.37], [7.489, 6.219, 24.31], [0.563, 1.949, 20.645], [2.239, 4.926, 23.942], [7.489, 2.34, 22.844], [9.188, 2.034, 18.723], [3.841, 7.316, 20.656], [0.49, 2.34, 22.843], [5.74, 3.46, 22.548], [0.952, 6.166, 16.382], [4.041, 4.802, 20.486], [2.251, 9.54, 18.939], [5.742, 0.934, 22.362], [9.24, 4.925, 23.943], [0.488, 0.965, 24.314], [2.132, 10.522, 12.482], [6.105, 5.192, 15.486], [7.707, 3.427, 16.966], [2.222, 1.657, 16.339], [2.654, 6.558, 16.718], [0.65, 2.818, 17.198], [3.616, 7.973, 17.005], [0.37, 8.813, 17.131], [4.602, 2.791, 16.833], [2.661, 1.686, 18.434], [7.015, 6.791, 15.265], [3.395, 6.182, 15.025], [9.365, 2.953, 16.358], [9.578, 10.049, 16.197], [8.846, 9.031, 15.035], [5.721, 7.326, 18.909], [9.283, 7.506, 18.83], [3.555, 5.05, 17.174], [5.893, 1.903, 18.72], [10.488, 5.814, 14.945], [0.616, 8.412, 18.894], [7.552, 4.816, 20.525], [5.323, 0.87, 16.971], [8.812, 6.374, 14.921], [9.057, 1.352, 15.594], [5.609, 7.503, 14.171], [2.699, 2.959, 15.09], [4.084, 10.035, 20.47]]}, "run_times": ["melt and quench of 2 cells with the learned potential PET-MAD, 64 runs (171 atoms): 3,231 to 6,951 s each on 4 vCPUs (AMD EPYC).", "r²SCAN relaxation, 127 runs (171 atoms): 97 to 907 s each on 16 vCPUs (AMD EPYC, Intel Xeon).", "HSE06 single point, 4 runs (171 atoms): 388 to 1,281 s each on 16 vCPUs (AMD EPYC, Intel Xeon)."]}